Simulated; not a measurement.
{"formula": "Nb5Ge3", "space_group": "I4/mcm", "property": "relaxed structure and formation energy", "method": {"name": "r²SCAN", "program": "dft", "known_error": "On alloys and other crystals with few anions or none in our tests, it missed measured formation enthalpies by 0.05 eV per atom and volumes by 1.5% on average."}, "notes": ["A learned potential took the relaxation's first steps, and DFT finished it. No distortion of lower symmetry was looked for, except any that an order of spins or orbitals brings, so the crystal may be unstable against one.", "The hull is built from a list of measured and predicted phases of these elements, in the same method. Most of those were relaxed by a learned potential and then loosely by DFT, which in a few left the potential's cell as it was.", "In our tests the cohesive energies of 22 transition metals missed by 0.4 eV per atom on average, and a compound carries its elements' errors in proportion.", "The states at the Fermi level are averaged over about 0.1 eV.", "A label such as Nb1 counts that element's sites, in the structure's order.", "The formation energy is relative to bcc Nb and diamond Ge."], "structure": {"cell": {"a": 6.685, "c": 12.03}, "sites": [["Nb", "4c", 0, 0, 0], ["Nb", "16l", 0.1633, 0.6633, 0.1521], ["Ge", "4a", 0, 0, 0.25], ["Ge", "8h", 0.3656, 0.8656, 0]], "relaxed_in": "r²SCAN", "before_relaxation": {"source": "a calculated one from the Materials Project", "space_group": "I4/mcm", "cell": {"a": 6.735, "c": 12.049}, "sites": [["Nb", "4c", 0, 0, 0], ["Nb", "16l", 0.1637, 0.6637, 0.1522], ["Ge", "4a", 0, 0, 0.25], ["Ge", "8h", 0.3654, 0.8654, 0]]}}, "values": {"formation_energy_eV_per_atom": -0.555, "energy_above_hull_meV_per_atom": 0, "cohesive_energy_eV_per_atom": 6.03, "band_gap_eV": 0.0, "states_at_fermi_level_per_eV_per_atom": 0.41, "unenhanced_sommerfeld_coefficient_mJ_per_K2_per_mol_of_atoms": 0.97, "density_g_per_cm3": 8.43, "volume_Å3_per_atom": 16.8, "magnetic_order": "none", "dimensions_of_bonding": 3, "is_polar": false, "nearest_neighbours_Å": {"Ge–Ge": 2.54, "Nb–Ge": 2.6}, "neighbours": {"Nb1": "6 Ge (4 at 2.60 and 2 at 3.01 Å) and 8 Nb at 3.10 Å", "Nb2": "5 Ge (1 at 2.65, 2 at 2.71 and 2 at 2.76 Å) and 10 Nb at 2.87 to 3.54 Å", "Ge1": "10 Nb (8 at 2.76 and 2 at 3.01 Å)", "Ge2": "1 Ge at 2.54 Å and 8 Nb (2 at 2.60, 2 at 2.65 and 4 at 2.71 Å)"}, "lowest_mixture_of_other_formulas": [{"formula": "Nb10Ge7", "space_group": "P-3m1", "share_of_atoms": 0.531, "formation_energy_eV_per_atom": -0.522, "structure_is_from": "the Materials Project"}, {"formula": "Nb2Ge", "space_group": "Pnma", "share_of_atoms": 0.469, "formation_energy_eV_per_atom": -0.511, "structure_is_from": "Alexandria"}], "energy_above_that_mixture_meV_per_atom": -38}, "measured": ["Measured: band gap 0 eV (a metal, no gap).", "Measured: density 8.55 g/cm³ (W5Si3 type, X-ray density)."], "notes_on_the_results": {"notes": ["Another structure of this formula, one from the Materials Project in space group I4/mcm too but with its atoms arranged differently, lies 13 meV per atom above the crystal.", "The relaxed crystal is itself among the listed phases, one from Alexandria.", "No lower state came from starting with parallel spins."]}, "run_times": {"relaxation_and_ground_state": ["r²SCAN single point, 5 runs (16 atoms): from 18 s (147 k-points, light settings) to 89 s (147 k-points, spin-polarised, light settings) on 4 vCPUs, summing to 3.1 min.", "r²SCAN relaxation (16 atoms, 147 k-points, 5 steps): 27 s on 16 vCPUs (AMD EPYC).", "r²SCAN single point with band energies (16 atoms, 200 k-points, bands at 90 k-points): 24 s on 16 vCPUs (Intel Xeon).", "Together these used 26 vCPU-minutes."]}}